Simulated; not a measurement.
{"formula": "Ag2CdZn3Ga2S8", "space_group": "P1", "property": "point defect", "of": {"defect": "N on S's site", "site": ["S", "1a", 0.8528, 0.823, 0.7412]}, "method": {"name": "r²SCAN supercell at one k-point, searched from several starting structures in PBEsol, corrected for its size, and set against HSE06's band edges", "program": "VASP 6.6.1, with our DFT code for the band edges and the permittivity, and pydefect 0.10.1 for the correction", "known_error": "Twenty-four acceptors' levels were 0.26 eV from measured ones on average, and mostly too deep; formation energies were 0.5 eV off for Schottky and Frenkel pairs, nearly all in halides, and a like calculation of neutral oxygen vacancies was 0.8 eV off."}, "notes": ["N₂ is taken as no richer than at 1000 K and 1 bar, and all else is at 0 K.", "The remaining notes are on the crystal's structure and ground state.", "r²SCAN puts Cu's and Ag's filled d levels too high, so such a compound's gap is typically 0.6 to 1.1 eV too narrow, and can close."], "caution": "Some of these results are doubtful; see the notes after them.", "structure": {"cell": {"a": 6.421, "b": 6.683, "c": 7.917, "alpha": 90.15, "beta": 90.03, "gamma": 89.86}, "sites": [["Ag", "1a", 0, 0, 0], ["Ag", "1a", 0.4882, 0.3203, 0.515], ["Cd", "1a", 0.9903, 0.4999, 0.2605], ["Zn", "1a", 0.4889, 0.8412, 0.2557], ["Zn", "1a", 0.4868, 0.833, 0.7584], ["Zn", "1a", 0.9888, 0.4995, 0.7581], ["Ga", "1a", 0.4896, 0.3445, 1.0032], ["Ga", "1a", 0.985, 0.9879, 0.5137], ["S", "1a", 0.3424, 0.9647, 0.5087], ["S", "1a", 0.3532, 0.5067, 0.775], ["S", "1a", 0.3851, 0.5047, 0.2431], ["S", "1a", 0.3915, 0.0129, 0.0058], ["S", "1a", 0.8438, 0.3524, 0.9934], ["S", "1a", 0.8523, 0.8547, 0.2726], ["S", "1a", 0.8528, 0.823, 0.7412], ["S", "1a", 0.8839, 0.3138, 0.5241]], "relaxed_in": "r²SCAN", "starting_structure": "a calculated one from the Materials Project"}, "values": {"host_band_gap_eV": 2.66, "stable_charges": [0, -1], "transition_levels": [{"charges": "0/-1", "above_valence_band_eV": 0.73, "below_conduction_band_eV": 1.93}], "formation_energy_with_fermi_level_at_valence_band_top_eV": {"+1": 4.05, "0": 3.34, "-1": 4.07}, "formation_energy_with_fermi_level_in_mid_gap_eV": 2.74, "growth_for_these_energies": {"favours_the_defect": "most", "chemical_potentials_from_elements_at_0_K_eV": {"N": -1.03, "S": -0.77}, "in_equilibrium_with": ["the phases into which the crystal would decompose, in its place", "elemental Ag", "N₂ gas at 1000 K and 1 bar", "solid ZnS from the Materials Project", "solid CdGa₂S₄ from the Materials Project"]}, "unpaired_electrons": {"0": 1, "-1": 0}, "capture_of_a_carrier": {"charge_before": 0, "captures": "electron", "zero_phonon_line_eV": 1.93, "relaxation_energy_eV": 0.17, "mean_phonon_energy_meV": null, "huang_rhys_factor": null, "classical_barrier_to_nonradiative_capture_eV": null, "emission_peak_if_radiative_eV": 1.76, "emission_width_at_300_K_eV": 0.22}}, "ground_state": {"method": "r²SCAN", "program": "our DFT code", "energy_above_hull_meV_per_atom": 8, "magnetic_order": "none"}, "notes_on_the_results": {"notes": ["Charges from +1 to −1 were calculated, in a supercell of 64 atoms whose images lie 12.2 Å apart. There, at one mean-value k-point, away from Γ, VASP relaxed eight defect structures with PBEsol, and then, with r²SCAN, the best at each charge that the defect held. A relaxation stops, often at its first step in the second functional, once it is predicted to gain under 4 meV more in the first or 8 meV in the second, and that gain is counted. One that runs out of steps may have up to 50 meV left. The size correction (after Kumagai and Oba) uses a static permittivity of 8.6 to 9.0 by axis. Of three sites it is on the one that is lowest at a charge of −1, by 0.14 and 0.15 eV in PBEsol. Its other charges were started only there, and on another site its levels may differ. Of the eight sites that S has, only three were calculated.", "Aligned by the mean electrostatic potential, HSE06's valence-band top lies 0.47 eV below r²SCAN's, and its conduction-band bottom 0.21 eV above r²SCAN's, whose gap is 1.99 eV with the supercell's settings. Unless it is said below, a deep level stays put while those edges move, so its depth changes by that edge's shift.", "At a charge of −1, it has 1 Ga at 1.87 Å, 2 Zn at 1.95 Å and 1 Ag at 2.26 Å, where S had 1 Ga at 2.28 Å, 2 Zn at 2.34 Å and 1 Ag at 2.55 Å. At a charge of 0, with one unpaired electron and 52% of the atoms' spin on one N and one Ag, it has 1 Ga at 1.90 Å, 2 Zn at 1.98 Å and 1 Ag at 2.26 Å, where S had 1 Ga at 2.28 Å, 2 Zn at 2.34 Å and 1 Ag at 2.55 Å.", "These energies put the crystal 8 meV per atom above its competing phases of other formulas, which is within the functional's error, so it is taken as level with them, which narrows the chemical potentials' range or fixes them.", "At a charge of 0 the defect can capture an electron from the conduction-band bottom, which frees 1.93 eV. The atoms then move, by 1.4 amu^½ Å in mass-weighted distance, and give 0.17 eV to phonons, so the emission peaks at 1.76 eV. Of that relaxation, 0.09 eV is the correction for the cell's size, mostly for the ions' polarisation beyond it. The motion and its forces are only those within the cell. They relax too little within the cell for the phonons' energy to be told from noise, but by a classical estimate the band is 0.22 eV wide at half its height at 300 K. As it came, that energy is 34 meV, for a Huang–Rhys factor of 5.0, which is only for information. The two states' parabolas cross 4.5 eV up, which is the classical barrier to capture without light. Any error in HSE06's gap passes into these energies. With so little relaxation the barrier can't be told from noise either. In our tests in GaN, this method's emission peaks were 0.15 to 0.9 eV too low.", "At a charge of +1, where it isn't stable, the last carriers may be the band's own, which only so small a cell holds near the defect. Only the nearest neighbours are listed, so longer bonds may be left out. HSE06 often makes so wide a gap too narrow, by a few tenths of an eV or, in the widest, by over 2 eV, so levels may lie further from one edge or both than is given, and one just inside the true gap may be missed. The edges' error also passes into the formation energies of charged states, and of those with a shallow or localised carrier."]}, "run_times": {"this_property": ["Our DFT code, r²SCAN single point (16 atoms, 36 k-points): 23 s on 4 vCPUs (AMD EPYC).", "Our DFT code, HSE06 single point with band energies (16 atoms, 36 k-points, bands at 1 k-point): 5.1 min on 16 vCPUs (AMD EPYC).", "Our DFT code, r²SCAN single point with band energies (16 atoms, 60 k-points, bands at 4 k-points): 17 s on 16 vCPUs (AMD EPYC).", "Our DFT code, r²SCAN DFPT Γ-point phonons, permittivity and Born charges with their ground state (16 atoms, 48 k-points, further k-points of its own for the field's response): 3.4 min on 16 vCPUs (AMD EPYC).", "pydefect, finite-size charge corrections, 14 runs: 2 to 4 s each on 4 vCPUs (AMD EPYC), summing to 34 s.", "Its runs, timed or not, include those on the perfect crystal, and any on an element, but not those behind its hull of competing phases."]}}